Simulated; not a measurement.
{"formula": "CaRuF5", "space_group": "P2_1/c", "property": "electric field gradients and quadrupole couplings", "method": {"name": "r²SCAN", "program": "dft", "known_error": "In our tests on 74 crystals, none a known magnet or with a U, 83 quadrupole couplings lay typically 10% from the measured ones, but small ones can be far off, and in four salts with nearly degenerate d orbitals Fe's Mössbauer splittings were mostly 1.6 to 3 times too large."}, "notes": ["The gradients are for atoms at rest. Vzz is the tensor's principal value of largest size. A coupling is the size of eQVzz/h, for the isotope's tabulated quadrupole moment Q (Stone, IAEA, INDC(NDS)-0833, 2021). A site's number counts its element's sites in the structure's order.", "The gradients are those of the magnetic state, whose order, uneven filling of the orbitals or slight distortion can give a site a gradient or an asymmetry that the structure's symmetry forbids. Where it makes a site's atoms differ, the largest is given. An NQR line leaves out the hyperfine field of that order, which would split it.", "The remaining notes are on the crystal's structure and ground state.", "r²SCAN can choose the wrong magnetic order, or give one to a crystal that really has none."], "caution": "The crystal's structure or ground state is in some doubt; see the notes after the results.", "structure": {"cell": {"a": 5.458, "b": 10.388, "c": 7.608, "beta": 109.69}, "sites": [["Ca", "4e", 0.0371, 0.0204, 0.2573], ["Ru", "4e", 0.388, 0.2467, 0.6017], ["F", "4e", 0.0913, 0.1211, 0.5558], ["F", "4e", 0.1398, 0.1091, -0.0015], ["F", "4e", 0.3169, 0.6389, 0.3593], ["F", "4e", 0.3744, 0.1781, 0.3475], ["F", "4e", 0.3818, 0.6027, 0.7937]], "relaxed_in": "r²SCAN", "starting_structure": "a guess, made by putting other elements into another crystal's structure, and relaxing or resizing it with learned potentials"}, "values": {"sites": {"Ca": {"Vzz_1e21_V_per_m2": -1.96, "asymmetry": 0.38, "Vzz_axis": "towards a neighbouring F", "isotope": "43Ca", "quadrupole_coupling_size_MHz": 1.93, "highest_NQR_line_MHz": 0.408}, "Ru": {"Vzz_1e21_V_per_m2": -18.7, "asymmetry": 0.11, "isotope": "101Ru", "quadrupole_coupling_size_MHz": 208, "highest_NQR_line_MHz": 62.1}, "F1": {"Vzz_1e21_V_per_m2": 9.97, "asymmetry": 0.15}, "F2": {"Vzz_1e21_V_per_m2": 10.5, "asymmetry": 0.17}, "F3": {"Vzz_1e21_V_per_m2": 13.7, "asymmetry": 0.37}, "F4": {"Vzz_1e21_V_per_m2": 13.4, "asymmetry": 0.63}, "F5": {"Vzz_1e21_V_per_m2": 13.3, "asymmetry": 0.35}}}, "ground_state": {"method": "r²SCAN", "program": "dft", "energy_above_hull_meV_per_atom": 38, "magnetic_order": "antiferromagnetic", "kind_of_order_is_decided_in_this_method": false}, "notes_on_the_results": {"notes": ["The remaining notes are on the crystal's structure and ground state.", "The magnetic order is undecided, since the lowest states are too close to rank with confidence.", "The gap depends on the order: in r²SCAN and on the same k-points, another state, with a net moment of 0.5 μB per formula unit, has a gap that is 0.13 eV narrower.", "Without a U, the gap in r²SCAN of a compound with moments on an open d shell can be several times too narrow.", "The ground state leaves out spin–orbit coupling, which is strong on Ru, and can change or remove the moments, and with them the order and any gap."]}, "run_times": {"this_property": ["r²SCAN single point with electric field gradients (28 atoms, 90 k-points, spin-polarised): 62 s on 16 vCPUs (AMD EPYC)."]}}